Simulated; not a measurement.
{"formula": "ThB2C", "space_group": "R-3m", "property": "electric field gradients and quadrupole couplings", "method": {"name": "r²SCAN", "program": "dft", "known_error": "In our tests on 74 crystals, 83 quadrupole couplings of various elements lay typically 10% from the measured ones, and within 25% four times in five, though small ones can be far off."}, "notes": ["The gradients are for atoms at rest. Vzz is the tensor's principal value of largest size. A coupling is the size of eQVzz/h, for the isotope's tabulated quadrupole moment Q (Stone, IAEA, INDC(NDS)-0833, 2021). A site's number counts its element's sites in the structure's order.", "Spin–orbit coupling is left out, which can move the gradients at and beside Th. In our tests it moved some heavy elements' by next to nothing, and Bi's in Bi₂Se₃ by over half.", "We haven't compared a gradient at Th1 and Th2 with measurement, so the known error doesn't cover it."], "caution": "Some of these results are doubtful; see the notes after them.", "structure": {"cell": {"a": 6.7, "c": 11.484}, "sites": [["Th", "3a", 0, 0, 0], ["Th", "6c", 0, 0, 0.3157], ["B", "18g", 0.2767, 0, 0.5], ["C", "9d", 0.5, 0, 0.5]], "relaxed_in": "r²SCAN", "starting_structure": "a calculated one from the Materials Project"}, "values": {"sites": {"Th1": {"Vzz_1e21_V_per_m2": -24.5, "asymmetry": 0.0, "isotope": "229Th", "quadrupole_coupling_size_MHz": 1841, "highest_NQR_line_MHz": 552}, "Th2": {"Vzz_1e21_V_per_m2": -23.2, "asymmetry": 0.0, "isotope": "229Th", "quadrupole_coupling_size_MHz": 1743, "highest_NQR_line_MHz": 523}, "B": {"Vzz_1e21_V_per_m2": -0.98, "asymmetry": 0.93, "Vzz_axis": "at right angles to c (towards a neighbouring C)", "isotope": "11B", "quadrupole_coupling_size_MHz": 0.962, "highest_NQR_line_MHz": 0.546}, "C": {"Vzz_1e21_V_per_m2": 3.21, "asymmetry": 0.36}}}, "ground_state": {"method": "r²SCAN", "program": "dft", "energy_above_hull_meV_per_atom": 0, "magnetic_order": "none"}, "notes_on_the_results": {"notes": ["By Löwdin's projections, B's p orbital along the axis of Vzz holds 0.84 electrons, and the two across it 0.82 each on average. These counts move charge from anions to cations, so they compare only between sites with like neighbours, and to about 0.03 electron. In our tests an imbalance of under 0.2 electron followed the gradient poorly.", "At Th1, Th2 and C, a coarser mesh of k-points may change the gradient by up to a quarter, or by 0.04 × 10²¹ V/m² where it is small.", "Where the asymmetry is near 1, Vzz's sign and axis say little."]}, "run_times": {"this_property": ["r²SCAN single point with electric field gradients (12 atoms, 1,350 k-points): 7 s on 16 vCPUs (AMD EPYC).", "r²SCAN single point with electric field gradients (12 atoms, 9×9×9 k-mesh): 12 s on 4 vCPUs (AMD EPYC).", "r²SCAN single point (12 atoms, 9×9×9 k-mesh): 23 s on 4 vCPUs (Intel Xeon).", "Together these used 4.2 vCPU-minutes."]}}